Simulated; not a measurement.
{"formula": "Mg2Ni3Ga", "space_group": "R-3m", "property": "Bader charges", "method": {"name": "r²SCAN, with Bader's analysis of the density", "program": "our DFT code", "known_error": "In our tests on over 100 crystals, our DFT code's and VASP's mean charges of an element differed by 0.01 e in the median, and by about 0.3 e at most, in perchlorates, where our DFT code's match a calculation with all the electrons."}, "notes": ["A Bader charge is not an oxidation state: in a salt it's usually smaller, and in an alloy it also counts how the atoms share the space.", "Our own script averages the atoms' charges, and gives any maximum of the density on a bond between two like atoms of a non-metal or metalloid to those atoms.", "Electrons between the atoms, as in an electride, count as an atom's unless the density has a maximum there."], "values": {"mean_charges_e": {"Mg": 1.58, "Ni": -0.95, "Ga": -0.31}, "mean_basin_volumes_Å3": {"Mg": 5.8, "Ni": 17.7, "Ga": 16.4}}, "structure": {"cell": {"a": 4.971, "c": 11.385}, "sites": [["Mg", "6c", 0, 0, 0.3766], ["Ni", "9d", 0.5, 0, 0.5], ["Ga", "3a", 0, 0, 0]], "relaxed_in": "r²SCAN", "starting_structure": "a calculated one from the Open Quantum Materials Database"}, "ground_state": {"method": "r²SCAN", "program": "our DFT code", "energy_above_hull_meV_per_atom": 0, "magnetic_order": "none"}, "run_times": {"this_property": ["Our DFT code, r²SCAN single point with Bader charges (6 atoms, 11×11×11 k-mesh): 23 s on 4 vCPUs (AMD EPYC)."]}}